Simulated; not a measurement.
{"formula": "Zr4RhZn3", "space_group": "P4/mmm", "property": "Bader charges", "method": {"name": "r²SCAN, with Bader's analysis of the density", "program": "our DFT code", "known_error": "In our tests on over 100 crystals, our DFT code's and VASP's mean charges of an element differed by 0.01 e in the median, and by about 0.3 e at most, in perchlorates, where our DFT code's match a calculation with all the electrons."}, "notes": ["Sites are numbered by element in the order of the structure's list, and are given only where an element's atoms differ by 0.05 e or more.", "A Bader charge is not an oxidation state: in a salt it's usually smaller, and in an alloy it also counts how the atoms share the space.", "Our own script averages the atoms' charges, and gives any maximum of the density on a bond between two like atoms of a non-metal or metalloid to those atoms.", "Electrons between the atoms, as in an electride, count as an atom's unless the density has a maximum there."], "values": {"mean_charges_e": {"Zr": 1.24, "Rh": -1.71, "Zn": -1.08}, "charges_of_unlike_sites_e": {"Zr1": 1.37, "Zr2": 1.1}, "mean_basin_volumes_Å3": {"Zr": 15.9, "Rh": 22.6, "Zn": 19.7}}, "structure": {"cell": {"a": 3.336, "c": 13.059}, "sites": [["Zr", "2g", 0, 0, 0.121], ["Zr", "2g", 0, 0, 0.3738], ["Rh", "1c", 0.5, 0.5, 0], ["Zn", "1d", 0.5, 0.5, 0.5], ["Zn", "2h", 0.5, 0.5, 0.2477]], "relaxed_in": "r²SCAN", "starting_structure": "a calculated one from the Alexandria database"}, "ground_state": {"method": "r²SCAN", "program": "our DFT code", "energy_above_hull_meV_per_atom": 24, "magnetic_order": "none"}, "run_times": {"this_property": ["Our DFT code, r²SCAN single point with Bader charges (8 atoms, 676 k-points): 20 s on 4 vCPUs (AMD EPYC)."]}}